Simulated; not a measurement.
{"formula": "Na5EuTaP4", "space_group": "Cc", "property": "refractive index and optical absorption", "method": {"name": "r²SCAN by independent particles, moved to HSE06's gap, without excitons, local fields, phonons or spin–orbit coupling", "program": "dft", "known_error": "In our test on PbTe, whose gap spin–orbit coupling nearly closes, this method falsely made it a solar cell of 28% efficiency."}, "notes": ["Spin–orbit coupling, which is left out, may change the gap and this spectrum.", "The onsets share the error of HSE06's gap. In our tests on three rock-salt chalcogenides of divalent europium, HSE06's gap was 1 to 1.5 eV narrower than the measured one, and we have no test on its other compounds.", "The remaining notes are on the crystal's structure and ground state.", "r²SCAN can make the volume of a compound of divalent Eu 5% too small.", "r²SCAN puts europium's filled 4f states too high, so the real gap may be much wider than r²SCAN's.", "The ground state's two gaps alone don't show whether spin–orbit coupling has inverted the bands.", "With spin–orbit coupling a gap in r²SCAN is usually too narrow, unless the bands are inverted, so it needn't be nearer the real one than the gap without.", "r²SCAN can choose the wrong magnetic order, or give one to a crystal that really has none."], "caution": "Some of these results are doubtful; see the notes after them.", "values": {"refractive_index_at_long_wavelengths": 2.49, "electronic_permittivity": 6.19, "refractive_index_at_589_nm": 2.59, "refractive_index_at_589_nm_by_polarisation": {"at 31° from a": 2.4, "along b": 2.55, "at 30° from c": 2.8}, "birefringence_at_long_wavelengths": 0.229, "birefringence_at_589_nm": 0.396, "abbe_number": null, "onset_of_direct_absorption_at_1_per_μm_eV": 1.55, "onset_above_band_gap_eV": 0.16, "onset_of_direct_absorption_at_10_per_μm_eV": 3.25, "direct_absorption_at_589_nm_per_μm": 3.9, "efficiency_of_an_ideal_solar_cell_0.5_μm_thick_by_direct_absorption_percent": 27.0}, "structure": {"cell": {"a": 9.246, "b": 16.066, "c": 7.271, "beta": 90.98}, "sites": [["Na", "4a", 0, 0.0338, 0], ["Na", "4a", 0.0109, 0.3609, 0.3352], ["Na", "4a", 0.2276, 0.4308, 0.8087], ["Na", "4a", 0.2881, 0.0704, 0.3474], ["Na", "4a", 0.3023, 0.2669, 0.4995], ["Eu", "4a", 0.2086, 0.2357, 0.0064], ["Ta", "4a", 0.0075, 0.165, 0.6107], ["P", "4a", 0.0024, 0.3064, 0.7203], ["P", "4a", 0.0077, 0.1708, 0.2826], ["P", "4a", 0.2174, 0.0975, 0.7303], ["P", "4a", 0.2901, 0.4023, 0.2017]], "relaxed_in": "r²SCAN", "starting_structure": "a guess, made by putting other elements into another crystal's structure, and relaxing or resizing it with learned potentials"}, "ground_state": {"method": "r²SCAN", "program": "dft", "energy_above_hull_meV_per_atom": 0, "magnetic_order": "ferromagnetic", "kind_of_order_is_decided_in_this_method": false}, "notes_on_the_results": {"notes": ["Spin–orbit coupling takes much of r²SCAN's gap, so this spectrum, which lacks it, may be far from the real one.", "Every transition is moved up by 1.29 eV, which makes the least direct gap 1.54 eV, as in HSE06. The band gap in HSE06 is 1.40 eV, and without phonons nothing is absorbed between the two.", "The transition across r²SCAN's least direct gap, at Γ, is weak: its Kane energy 2|p|²/m is 0.05 eV, as a mean over polarisations. That is summed over the 2 transitions within about 0.03 eV of the lowest. The first transition at that point whose mean Kane energy is 1 eV or more lies 2.56 eV higher.", "Some polarisation reaches 1 per μm at 1.54 eV, and at 1.66 eV all of them do, a spread of 0.12 eV. The first polarisation lies at 43° from a and the last at 38° from c, 86° apart.", "Up to 9 eV, the mean ε₂, smoothed by 0.1 eV, has peaks of 2.2 at 1.8 eV, 1.8 at 2.4 eV, 7.4 at 4.0 eV and 7.8 at 4.6 eV.", "Light of 589 nm lies above the direct gap, so the index there is the real part of a complex one, which we haven't tested and which can change fast with the wavelength. The mean index rises by 0.0479 from 656 to 486 nm, for an Abbe number of 33.3, which doesn't count, since the crystal absorbs at or near those wavelengths.", "Sunlight (AM1.5G) offers 33.0 mA/cm² above the band gap of 1.40 eV, of which a film 500 nm thick on a mirror, with no reflection at its front, absorbs 26.8 by direct transitions. With only the radiative loss of a perfect absorber with that gap, a film's efficiency would be 27.0%. That is as uncertain as the absorption near the edge.", "The shift exceeds the gap that it corrects, so the strength of the absorption near the edge is uncertain. Where that absorption is strong, the index is uncertain too, even at long wavelengths. In a magnet one shift for all transitions is crude, and those within an ion's own shell, which colour many such crystals, are missing. r²SCAN misplaces the f levels of Eu, so the transitions from or to them are unreliable.", "The remaining notes are on the crystal's structure and ground state.", "The magnetic order is undecided, since the lowest states are too close to rank with confidence.", "The gap depends on the order: in r²SCAN and on the same k-points, another state, with opposed spins and no net moment, has a gap that is 0.06 eV wider."]}, "run_times": {"this_property": ["HSE06 single point with band energies (22 atoms, 3×3×3 k-mesh, bands at 5 k-points, spin-polarised): 1.8 min on 32 vCPUs (Intel Xeon).", "r²SCAN single point with independent-particle optics (22 atoms, 80 k-points, 235 bands, k·p interpolation between the k-points, spin-polarised): 2.8 min on 16 vCPUs (Intel Xeon).", "r²SCAN single point with independent-particle optics (22 atoms, 80 k-points, 1 k-point for the optics, 62 empty bands, spin-polarised): 95 s on 16 vCPUs (AMD EPYC).", "Together these used 2.1 vCPU-hours."]}}